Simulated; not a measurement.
{"formula": "Zr5Al3C", "space_group": "P6_3/mcm", "property": "vacancy", "of": {"defect": "Zr vacancy", "charge": 0}, "method": {"name": "r²SCAN supercell, relaxed in a fixed cell", "program": "dft", "known_error": "In 25 pure metals the vacancy's energy was 0.3 eV from the measured one on average and up to 1.1 eV off; no alloy or metallic compound was checked, and of magnetic compounds only two oxides, whose O vacancies were 0.3 and 0.9 eV too high."}, "notes": ["An element's sites are numbered in the order in which the structure lists them."], "structure": {"cell": {"a": 8.317, "c": 5.628}, "sites": [["Zr", "4d", "1/3", "2/3", 0], ["Zr", "6g", 0.223, 0, 0.25], ["Al", "6g", 0.5992, 0, 0.25], ["C", "2b", 0, 0, 0]], "relaxed_in": "r²SCAN", "starting_structure": "a calculated one from the Materials Project"}, "values": {"formation_energy_with_its_atom_put_in_its_element_eV": null, "element_as": null, "change_of_net_moment_muB": null}, "ground_state": {"method": "r²SCAN", "program": "dft", "energy_above_hull_meV_per_atom": 61, "magnetic_order": "none"}, "notes_on_the_results": {"notes": ["Its energy isn't settled. It changes the moments of atoms over 5.3 Å away by up to 0.3 μB, so either its own holes or electrons have settled far from it, or the whole supercell has turned magnetic. In a supercell of 54 atoms that repeats every 10.0 Å, the calculation gave 2.27 eV for the vacancy on Zr1, against ω-Zr (space group P6/mmm, lower in r²SCAN than its usual form). The cell's net moment changed by 1.41 μB. A lone vacancy's energy in this crystal may be very different, so nothing here counts as a value. A learned potential (PET-OMat) finds the crystal itself ready to distort, which may be its own error, so DFT started from the undistorted crystal. Other minima weren't looked for, and one may be lower."]}, "run_times": {"this_property": ["The learned potential PET-OMat, relaxations of a supercell with a vacancy (53 atoms, 2 defect positions): 49 s on 16 vCPUs (AMD EPYC).", "r²SCAN relaxation in a fixed cell, 4 runs (3×3×3 k-mesh): from 30 s (53 atoms, 7 steps) to 91 s (53 atoms, spin-polarised, 6 steps) on 16 vCPUs (AMD EPYC), summing to 3.9 min.", "r²SCAN single point, 6 runs: from 51 s (53 atoms, 3×3×3 k-mesh, spin-polarised) to 5.6 min (53 atoms, 175 k-points, spin-polarised) on 16 vCPUs, summing to 13 min.", "r²SCAN single point (18 atoms, 81 k-points): 11 s on 4 vCPUs (AMD EPYC).", "Together these used 4.8 vCPU-hours.", "Its runs, timed or not, include those on the perfect crystal, but not any shared ones behind its element's energy."]}}